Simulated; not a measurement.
{"formula": "Tl2LaPuSe4", "space_group": "P2/m", "property": "orbital make-up of the electronic states", "method": {"name": "r²SCAN+rVV10, with Löwdin's projections of the states", "program": "our DFT code", "known_error": "In our tests on 61 crystals, our DFT code and VASP agreed within 0.05 eV on a centre and 1 point on a share nine times in ten, but another choice of orbitals often changes a share by 10 to 60% of itself, and typically moves a centre by 0.1 eV, or by 0.3 for an early metal's d and 0.7 for a metal's p."}, "notes": ["Our DFT code projects the states on free atoms' orbitals, made orthogonal by Löwdin's method, and our own script averages over energy, so counts and shares are approximate.", "A shell's centre is the mean energy of the middle 80% of its filled states, over all its element's atoms, and its marks are the means around their 10% and 90% points. Its count includes its share of the bonds, so a formally empty shell has one too.", "Energies are from the valence-band top, and states are counted down to −12 eV, or −17 for Tl 6s, Tl 6p, La 5d, Pu 6d and Se 4p. A shell may have gaps between its marks, so its centre is a mean and needn't be a level. Weight in a distant band can pull a mark far out, and the centre too.", "In reality the 5f states of Pu are much changed by spin–orbit coupling and by correlation, which are left out, so their figures are only a rough guide.", "The shares of the highest filled and the lowest empty state are means over any states that are degenerate with them. Those within 0.3 eV can differ, since a flatter band nearby can outweigh that state.", "The rest of the states lies in shells that aren't named, such as most elements' outer s, or in no orbital, as between the atoms. Most metals' empty p shells aren't projected on, so their neighbours' counts and shares take in part of that weight.", "The d shells of La and Pu are wide enough to take in part of the neighbours' states, so their weight in the filled states can be too high.", "The f shell of La is empty in the free atom, so its count is mixed in from other states, and its weight in the filled states depends much on the projection.", "These states are calculated without spin–orbit coupling, which would split Se 4p and Tl 6p.", "The remaining notes are on the crystal's structure and ground state.", "A partly filled 5f shell has several states in r²SCAN, and a calculation can end in one that is up to 0.1 eV per atom above the lowest, with another gap and another ranking of the magnetic orders.", "r²SCAN puts the filled 5f levels of plutonium too high and the empty ones too low, so the real gap may be much wider than r²SCAN's.", "r²SCAN+rVV10 can choose the wrong magnetic order, or give one to a crystal that really has none."], "caution": "The crystal's structure or ground state is in some doubt; see the notes after the results.", "values": {"filled_shells": {"Tl 6s": {"electrons_per_atom": 1.9, "centre_eV": -4.63, "lower_mark_eV": -5.9, "upper_mark_eV": -1.2}, "Tl 6p": {"electrons_per_atom": 0.9, "centre_eV": null, "lower_mark_eV": null, "upper_mark_eV": -1.8}, "La 5d": {"electrons_per_atom": 1.8, "centre_eV": null, "lower_mark_eV": null, "upper_mark_eV": -1.3}, "La 4f": {"electrons_per_atom": 0.2, "centre_eV": -1.63, "lower_mark_eV": -2.9, "upper_mark_eV": -0.7}, "Pu 6d": {"electrons_per_atom": 2.0, "centre_eV": null, "lower_mark_eV": null, "upper_mark_eV": -1.5}, "Pu 5f": {"electrons_per_atom": 5.3, "centre_eV": -0.6, "lower_mark_eV": -1.8, "upper_mark_eV": -0.1}, "Se 4p": {"electrons_per_atom": 4.5, "centre_eV": -2.31, "lower_mark_eV": -3.9, "upper_mark_eV": -1.2}}, "shares_within_0.3_eV_of_the_valence_band_top_percent": {"Pu 5f": 90, "Se 4p": 7, "La 5d": 1, "the rest": 1}, "shares_within_0.3_eV_of_the_conduction_band_bottom_percent": {"Pu 5f": 86, "Se 4p": 6, "Tl 6p": 2, "Pu 6d": 2, "La 5d": 2, "La 4f": 1, "the rest": 1}, "shares_of_the_highest_filled_state_percent": {"Pu 5f": 70, "Se 4p": 22, "Tl 6s": 4, "La 4f": 2, "La 5d": 1, "the rest": 1}, "shares_of_the_lowest_empty_state_percent": {"Pu 5f": 91, "Se 4p": 3, "La 5d": 3, "Tl 6p": 1, "the rest": 1}}, "structure": {"cell": {"a": 7.507, "b": 4.315, "c": 8.002, "beta": 108.16}, "sites": [["Tl", "1a", 0, 0, 0], ["Tl", "1e", 0.5, 0.5, 0], ["La", "1f", 0, 0.5, 0.5], ["Pu", "1g", 0.5, 0, 0.5], ["Se", "2m", 0.2439, 0, 0.7135], ["Se", "2n", 0.2696, 0.5, 0.2901]], "relaxed_in": "r²SCAN+rVV10", "starting_structure": "a calculated one from the Alexandria database"}, "ground_state": {"method": "r²SCAN+rVV10", "program": "our DFT code", "energy_above_hull_meV_per_atom": 1, "magnetic_order": "antiferromagnetic"}, "notes_on_the_results": {"notes": ["Part of Tl 6p lies far down, among the s bands, which pull its lower mark down to −12.4 eV, and can pull its centre too, which comes out at −4.10 eV, so neither is given as a value.", "Part of La 5d lies far down, among the s bands, which pull its lower mark down to −11.1 eV, and can pull its centre too, which comes out at −3.26 eV, so neither is given as a value.", "Part of Pu 6d lies far down, among the s bands, which pull its lower mark down to −12.5 eV, and can pull its centre too, which comes out at −4.30 eV, so neither is given as a value.", "The remaining notes are on the crystal's structure and ground state.", "The ground state's moments on plutonium are the spins alone, without the orbital moments that spin–orbit coupling brings. The real moments on plutonium, and their order, may be quite different, or they may vanish."]}, "run_times": {"this_property": ["Our DFT code, r²SCAN+rVV10 single point with density of states (16 atoms, 84 k-points, 364-point k-mesh for the density of states, spin-polarised): 4.1 min on 16 vCPUs (Intel Xeon)."]}}